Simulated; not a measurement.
{"formula": "Li3Cr2(PO4)2F2", "space_group": "P-1", "property": "magnetic ground state among collinear orders", "method": {"name": "r²SCAN+U (U = 1 eV on Cr)", "program": "dft", "known_error": "On oxides and halides with a U in our tests, it told rightly whether a magnet has a net moment or is an antiferromagnet in 158 of 184, missed measured ordered moments by 0.3 μB on average, and gave an order to 10 of 11 that really have none. Its competing phases and elements may have used any of our builds. Put on one zero, their energies agreed within 0.13 meV per atom in nine of ten, but about one magnetic run in fifty ended in another state."}, "notes": ["The moments are spins alone, and a site's is that within a sphere whose radius is about 0.4 of its atom's shortest bond.", "A label such as Cr1 counts that element's sites, in the structure's order.", "In our tests on oxides, the gap in r²SCAN with a U missed measured ones by 0.5 eV on average, and was about as often too wide as too narrow."], "caution": "Some of these results are doubtful; see the notes after them.", "values": {"magnetic_order": "ferromagnetic", "kind_of_order_is_decided_in_this_method": true, "net_moment_μB_per_formula_unit": 7.0, "magnetisation_T": 0.45, "site_moments_μB": {"Cr1": 2.43, "Cr2": 3.14, "F": 0.03}, "list_of_orders": [{"order": "parallel spins", "energy_meV_per_magnetic_atom": 0}, {"order": "spins opposed in none of the Cr1–Cr2 pairs at 3.72 Å and all of the Cr1–Cr1 pairs at 5.20 Å", "energy_meV_per_magnetic_atom": 0.8}, {"order": "spins opposed in none of the Cr1–Cr2 pairs at 3.72 Å and half of the Cr1–Cr1 pairs at 5.20 Å", "energy_meV_per_magnetic_atom": 1.1}, {"order": "spins opposed in all of the Cr1–Cr2 pairs at 3.72 Å and half of the Cr1–Cr1 pairs at 5.20 Å", "energy_meV_per_magnetic_atom": 3.5}]}, "structure": {"cell": {"a": 5.2, "b": 5.206, "c": 7.439, "alpha": 105.88, "beta": 107.12, "gamma": 97.45}, "sites": [["Li", "1a", 0, 0, 0], ["Li", "2i", 0.4156, 0.2604, 0.3518], ["Cr", "1c", 0, 0.5, 0], ["Cr", "1g", 0, 0.5, 0.5], ["P", "2i", 0.3644, 0.1752, 0.7386], ["O", "2i", 0.2046, 0.2467, 0.8823], ["O", "2i", 0.2532, 0.879, 0.598], ["O", "2i", 0.3287, 0.8097, 0.1459], ["O", "2i", 0.3502, 0.3733, 0.6153], ["F", "2i", 0.0879, 0.3327, 0.2044]], "relaxed_in": "r²SCAN+U (U = 1 eV on Cr)", "starting_structure": "a calculated one from the Materials Project"}, "ground_state": {"method": "r²SCAN+U", "program": "dft", "energy_above_hull_meV_per_atom": 36}, "notes_on_the_results": {"notes": ["By their coarse meshes of k-points, the list's energies can be several meV off.", "This is the lowest state found from 13 collinear starts. The list's distances and energies, per Cr, are from rougher runs with fewer k-points, on the structure relaxed from parallel spins. With the full k-points, and relaxed only where that promised a gain, the best other state lies 0.8 meV per Cr higher. The list leaves out further states, from +2.0 up.", "The electrons with a U may settle in several states, and this is the lowest that a search found in this cell."]}}